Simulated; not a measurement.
{"formula": "SrCrSeO6", "space_group": "C2", "property": "relaxed structure and formation energy", "method": {"name": "r²SCAN", "program": "dft", "known_error": "On oxides and halides in our tests, it missed measured formation enthalpies by 0.07 eV per atom and volumes by 1% on average. Its competing phases and elements may have used one too. Put on one zero, their energies agreed within 0.13 meV per atom in nine of ten, but about one magnetic run in fifty ended in another state."}, "notes": ["A learned potential took the relaxation's first steps, and DFT finished it. No distortion of lower symmetry was looked for, except any that an order of spins or orbitals brings, so the crystal may be unstable against one.", "The hull is built from a list of measured and predicted phases of these elements, in the same method. Most of those were relaxed by a learned potential and then loosely by DFT, which in a few left the potential's cell as it was.", "In our tests the cohesive energies of 22 transition metals missed by 0.4 eV per atom on average, and a compound carries its elements' errors in proportion.", "A label such as O1 counts that element's sites, in the structure's order.", "Our list of phases has no other structure of this formula, so none was compared.", "Its gap is called direct or indirect in the zone of the magnetic cell, which is twice as large as the crystal's primitive cell and folds its bands.", "r²SCAN can choose the wrong magnetic order, or give one to a crystal that really has none."], "caution": "Some of these results are doubtful; see the notes after them.", "structure": {"cell": {"a": 5.018, "b": 8.44, "c": 5.384, "beta": 91.48}, "sites": [["Sr", "2a", 0, 0, 0], ["Cr", "2b", 0, 0.6734, 0.5], ["Se", "2b", 0, 0.33, 0.5], ["O", "4c", 0.1173, 0.4889, 0.6909], ["O", "4c", 0.1805, 0.1914, 0.6916], ["O", "4c", 0.2051, 0.8041, 0.6961]], "relaxed_in": "r²SCAN", "before_relaxation": {"source": "a calculated one from the Alexandria database", "space_group": "C2", "cell": {"a": 5.094, "b": 8.594, "c": 5.428, "beta": 91.28}, "sites": [["Sr", "2a", 0, 0, 0], ["Cr", "2b", 0, 0.6722, 0.5], ["Se", "2b", 0, 0.3302, 0.5], ["O", "4c", 0.117, 0.4888, 0.6929], ["O", "4c", 0.179, 0.1919, 0.6933], ["O", "4c", 0.2057, 0.8051, 0.6977]]}}, "values": {"formation_energy_eV_per_atom": -1.841, "energy_above_hull_meV_per_atom": 125, "cohesive_energy_eV_per_atom": 4.6, "band_gap_eV": 0.96, "gap_is_direct": false, "least_direct_gap_eV": 0.97, "density_g_per_cm3": 4.58, "volume_Å3_per_atom": 12.66, "magnetic_order": "antiferromagnetic", "kind_of_order_is_decided_in_this_method": true, "net_moment_μB_per_formula_unit": 0.0, "dimensions_of_bonding": 3, "is_polar": true, "nearest_neighbours_Å": {"Se–O": 1.78, "Cr–O": 1.83, "Sr–O": 2.5}, "neighbours": {"Sr": "6 O (2 at 2.50, 2 at 2.51 and 2 at 2.56 Å) [SrO₆ octahedron, angles 80 to 100°; 4 more O at 3.37 to 3.46 Å]", "Cr": "6 O (2 at 1.83, 2 at 1.93 and 2 at 1.95 Å) [CrO₆ octahedron, angles 74 to 106°]", "Se": "6 O (2 at 1.78, 2 at 1.79 and 2 at 1.85 Å) [SeO₆ octahedron, angles 81 to 99°]", "O1": "1 Se at 1.78 Å, 1 Cr at 1.95 Å (Se–O–Cr 102°) and 1 Sr at 2.51 Å", "O2": "1 Se at 1.79 Å, 1 Cr at 1.93 Å (Se–O–Cr 99°) and 1 Sr at 2.50 Å", "O3": "1 Cr at 1.83 Å, 1 Se at 1.85 Å (Cr–O–Se 101°) and 1 Sr at 2.56 Å"}, "shortest_distances_of_other_pairs_Å": {"Sr–Cr": 3.85}, "lowest_mixture_of_other_formulas": [{"formula": "SrSeO4", "space_group": "P2_1/c", "share_of_atoms": 0.667, "formation_energy_eV_per_atom": -1.856, "structure_is_from": "the Materials Project"}, {"formula": "CrO2", "space_group": "P4_2/mnm", "share_of_atoms": 0.333, "formation_energy_eV_per_atom": -2.185, "structure_is_from": "the Materials Project"}], "energy_above_that_mixture_meV_per_atom": 125}, "notes_on_the_results": {"notes": ["Through its 6 O, Sr shares corners with 6 Cr and 6 Se. Through its 6 O, Cr shares edges with 3 Se, and corners with 6 Sr. Through its 6 O, Se shares edges with 3 Cr, and corners with 6 Sr.", "The formation energy is relative to fcc Sr (ferromagnetic in r²SCAN, unlike the real metal; the moments lower that metal by about 8 meV per Sr atom), antiferromagnetic bcc Cr, trigonal Se and O₂ molecules.", "Without a U, the gap in r²SCAN of a compound with moments on an open d shell can be several times too narrow."]}, "run_times": {"relaxation_and_ground_state": ["The learned potential PET-OMat, first guess at the structure, which DFT may not use (9 atoms): 11 s on 4 vCPUs (AMD EPYC).", "r²SCAN single point, 7 runs (9 atoms): from 10 s (180 k-points, light settings) to 20 s (192 k-points, spin-polarised, light settings) on 4 vCPUs (AMD EPYC), summing to 1.9 min.", "r²SCAN single point, 8 runs (spin-polarised): from 9 s (18 atoms, 96 k-points, light settings) to 70 s (36 atoms, 96 k-points) on 16 vCPUs (AMD EPYC), summing to 2.6 min.", "r²SCAN relaxation, 4 runs (spin-polarised): from 13 s (9 atoms, 384 k-points, 2 steps) to 77 s (18 atoms, 192 k-points, 5 steps) on 16 vCPUs (AMD EPYC), summing to 2.1 min.", "r²SCAN single point with band energies, 2 runs (18 atoms, 192 k-points, spin-polarised): 39 s (bands at 54 k-points) and 84 s (bands at 359 k-points) on 16 vCPUs (AMD EPYC).", "Together these used 1.9 vCPU-hours."]}}